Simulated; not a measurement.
{"formula": "LaZrSbO6", "space_group": "P312", "property": "relaxed structure and formation energy", "method": {"name": "r²SCAN", "program": "dft", "known_error": "On oxides and halides in our tests, it missed measured formation enthalpies by 0.07 eV per atom and volumes by 1% on average. Its competing phases and elements may have used any of our builds. Put on one zero, their energies agreed within 0.13 meV per atom in nine of ten, but about one magnetic run in fifty ended in another state."}, "notes": ["A learned potential took the relaxation's first steps, and DFT finished it. No distortion of lower symmetry was looked for, except any that an order of spins or orbitals brings, so the crystal may be unstable against one.", "The values with spin–orbit coupling rest on a further run, with no atom moved. All the others leave it out.", "The hull is built from a list of measured and predicted phases of these elements, in the same method. Most of those were relaxed by a learned potential and then loosely by DFT, which in a few left the potential's cell as it was.", "In our tests the cohesive energies of 22 transition metals missed by 0.4 eV per atom on average, and a compound carries its elements' errors in proportion.", "Our list of phases has no other structure of this formula, so none was compared.", "The gap in r²SCAN is typically 20 to 30% too narrow, by our tests."], "values": {"formation_energy_eV_per_atom": -2.918, "energy_above_hull_meV_per_atom": 50, "cohesive_energy_eV_per_atom": 6.16, "band_gap_eV": 3.98, "gap_is_direct": true, "least_direct_gap_eV": 3.98, "density_g_per_cm3": 5.69, "volume_Å3_per_atom": 14.53, "magnetic_order": "none", "formation_energy_with_spin_orbit_eV_per_atom": -2.914, "band_gap_with_spin_orbit_eV": 3.98, "least_direct_gap_with_spin_orbit_eV": 3.98, "dimensions_of_bonding": 3, "is_polar": false, "nearest_neighbours_Å": {"Sb–O": 1.99, "Zr–O": 2.1, "La–O": 2.47}, "neighbours": {"La": "6 O at 2.47 Å [LaO₆ octahedron]", "Zr": "6 O at 2.10 Å [ZrO₆ octahedron, angles 78 to 95°]", "Sb": "6 O at 1.99 Å [SbO₆ octahedron, angles 83 to 93°]", "O": "1 Sb at 1.99 Å, 1 Zr at 2.10 Å (Sb–O–Zr 100°) and 1 La at 2.47 Å"}, "shortest_distances_of_other_pairs_Å": {"Zr–Sb": 3.13}, "lowest_mixture_of_other_formulas": [{"formula": "LaSbO4", "space_group": "P2_1/c", "share_of_atoms": 0.667, "formation_energy_eV_per_atom": -2.58, "structure_is_from": "the Materials Project"}, {"formula": "ZrO2", "space_group": "P2_1/c", "share_of_atoms": 0.333, "formation_energy_eV_per_atom": -3.742, "structure_is_from": "the Materials Project"}], "energy_above_that_mixture_meV_per_atom": 50}, "structure": {"cell": {"a": 5.419, "c": 5.141}, "sites": [["La", "1a", 0, 0, 0], ["Zr", "1d", "1/3", "2/3", 0.5], ["Sb", "1f", "2/3", "1/3", 0.5], ["O", "6l", 0.3749, 0.0154, 0.2846]], "relaxed_in": "r²SCAN", "before_relaxation": {"source": "a calculated one, made by putting other elements into a structure from the Materials Project or the Crystallography Open Database and relaxing it with the learned potential PET-OMat", "space_group": "P312", "cell": {"a": 5.457, "c": 5.17}, "sites": [["La", "1a", 0, 0, 0], ["Zr", "1d", "1/3", "2/3", 0.5], ["Sb", "1f", "2/3", "1/3", 0.5], ["O", "6l", 0.3721, 0.0135, 0.2837]]}}, "notes_on_the_results": {"notes": ["Through its 6 O, La shares corners with 6 Zr and 6 Sb. Through its 6 O, Zr shares edges with 3 Sb, and corners with 6 La. Through its 6 O, Sb shares edges with 3 Zr, and corners with 6 La.", "The formation energy is relative to double hcp La, ω-Zr (lower in r²SCAN than its usual form), rhombohedral Sb and O₂ molecules.", "No moments survive from a start with parallel spins.", "The band gap is direct, at Γ."]}, "run_times": {"relaxation_and_ground_state": ["r²SCAN single point, 3 runs (9 atoms): from 4 s (4×4×4 k-mesh) to 15 s (392 k-points) on 4 vCPUs, summing to 25 s.", "r²SCAN relaxation (9 atoms, 81 k-points, 5 steps): 6 s on 4 vCPUs (Intel Xeon 6975P-C).", "r²SCAN single point with band energies, 3 runs (9 atoms, 81 k-points): from 5 s (bands at 15 k-points) to 32 s (bands at 65 k-points) on 4 vCPUs (Intel Xeon), summing to 43 s.", "r²SCAN+SOC single point with band energies (9 atoms, 4×4×4 k-mesh, bands at 10 k-points): 6 s on 16 vCPUs (AMD EPYC).", "Together these used 6.5 vCPU-minutes."]}}